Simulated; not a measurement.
{"material": "amorphous SiO₂/largely crystalline HfO₂ with an oxide layer of 50% Ba and 50% In", "family": "dipole layers between amorphous silica and largely crystalline hafnia", "design": {"dopant": "In", "codopant": "Ba", "share": 50}, "added_cations_1e14_per_cm2": {"Ba": 3.63, "In": 3.63}, "method": "Learned potentials made this structure. NEP89 quenched the two films, and PET-MAD relaxed them, and then, with every mass set to 25 u, melted the middle of the stack at 5000 K, held it at 3200 K for 4.5 ps, cooled it to 1400 K in 9 ps and then to 100 K, and relaxed it. r²SCAN at 500 eV (PAW, Γ point, dipole correction) then relaxed it for up to 12 steps, towards 0.12 eV/Å. Atoms tagged 0 stayed where the potentials put them, and those tagged 2 moved as one body. The undoped stacks' and crystalline oxides' values were calculated beforehand in the DFT code, with the same PAW files. A threshold shift is the vacuum step of a blank, which is the same stack with a layer of HfO₂, less this stack's.", "check_against_measurements": "This method missed its check: for six elements, differences between mean shifts were 0.32 V off, where 0.25 was allowed and predicting no change gives 0.44. That supports a large change's direction, and not its size. The other quantities are unchecked. No measured shift was compared for Ba. No measured shift was compared for In.", "limits": "There is no silicon channel, gate metal or fixed charge, and the layer was put at the interface by hand. The potentials have no explicit long-range electrostatics. PET-MAD's energies favour large dipoles more than r²SCAN's do, so it probably exaggerates differences between layers. The slab's free faces can set its gap. The melt's height is fixed by an assumed volume for each oxide, which the added thickness mostly repeats.", "note": "This is one small glass. Its step scatters from glass to glass by 0.6 to 1.2 V, depending on the layer, so only the mean of many is a prediction. A state's shares are as the DFT code divides it among the atoms, and another division would give other shares.", "zero_of_the_shifts": "The blank only adds HfO₂ to HfO₂, which should shift nothing, yet its vacuum step lies 0.26 ± 0.05 V from that of the stack with no layer, for an unknown cause. So the zero of these shifts is unsure by about that much, and those from the blank were mostly more negative than the measured ones.", "threshold_shift_of_all_cells_V": {"mean": -0.942, "standard_error": 0.076, "cells": 127, "mean_from_the_stack_with_no_layer": -0.672}, "r2SCAN": {"vacuum_step_hafnia_less_silica_eV": -0.829, "slab_gap_eV": 3.13, "highest_filled_state_shares": {"O": 0.96, "Si": 0.0, "Hf": 0.03, "Ba": 0.01, "In": 0.0}, "lowest_empty_state_shares": {"O": 0.57, "Si": 0.01, "Hf": 0.11, "Ba": 0.02, "In": 0.29}, "threshold_shift_V": -0.198, "largest_force_left_eV_per_angstrom": 1.007, "dopants": {"Ba": {"effective_coordination_number": 5.24, "oxygen_bond_angstrom": 2.715, "share_of_its_oxygens_on_Si": 0.57, "share_of_its_oxygens_on_Hf": 0.52}, "In": {"effective_coordination_number": 4.41, "oxygen_bond_angstrom": 2.074, "share_of_its_oxygens_on_Si": 0.35, "share_of_its_oxygens_on_Hf": 0.65}}, "Si_O_Si_bridges": 42, "oxygens_on_one_Si": 12, "O_O_bonds": 0}, "structure_from_the_learned_potentials": {"cell_angstrom": [10.5, 10.5, 29.0], "elements": "O Si O Si O O O O O O Si O Si O O O O Si O Si O O O Si O O Si O O O O Si Si Si O O Si O Si O O O O O O O Si Si Si O Si O Si Si O Si O O O O Si O Si Si O O O O O O Si O O Hf O O O O O O O Hf O O Hf O O Hf Hf Hf Hf O O O O O Hf O O O O O Hf O Hf Hf Hf O Hf O Hf Hf O O O Hf O Hf Hf O O O O Hf O O O O O O Hf O O Hf O O Hf O O Hf Hf O O O Ba O In O O In Ba Ba Ba O O In O O O O In O", "tags": "100011000101101101011011100110011111000111001110001001111000010000000100112112122211122211122211212112212121122112112112212212222112221121122211111111111111111111", "positions_angstrom": [[0.708, 3.315, 9.974], [8.499, 0.38, 6.272], [6.005, 5.307, 7.864], [9.253, 5.872, 6.807], [8.831, 2.168, 10.871], [6.97, 3.516, 9.668], [2.183, 1.842, 8.053], [8.112, 10.235, 7.715], [0.698, 2.908, 6.132], [6.851, 8.755, 8.988], [9.8, 2.844, 6.979], [6.333, 4.576, 14.84], [0.98, 1.878, 9.192], [5.594, 0.103, 7.246], [2.762, 3.689, 11.806], [0.16, 3.249, 12.495], [1.512, 9.627, 7.721], [8.416, 5.966, 11.55], [10.091, 1.973, 8.316], [8.187, 7.776, 9.239], [4.37, 4.126, 9.662], [7.318, 10.379, 5.26], [6.61, 0.897, 9.668], [3.729, 4.795, 11.042], [6.225, 9.863, 13.26], [7.854, 5.862, 5.975], [1.434, 7.113, 5.958], [9.676, 9.583, 12.572], [2.913, 8.486, 9.662], [1.994, 0.681, 5.692], [9.397, 4.352, 7.346], [10.036, 8.452, 11.518], [1.652, 3.599, 13.053], [9.986, 3.339, 11.034], [9.461, 7.044, 12.195], [3.534, 10.468, 13.95], [5.011, 2.874, 6.057], [5.503, 6.865, 5.757], [4.252, 7.87, 5.765], [7.614, 6.694, 10.344], [1.147, 8.131, 11.54], [1.329, 0.791, 10.276], [9.069, 6.907, 8.07], [4.816, 9.271, 5.049], [9.384, 8.587, 10.036], [2.814, 6.119, 10.763], [3.385, 1.486, 14.509], [2.5, 8.381, 8.113], [2.096, 2.129, 6.448], [8.59, 2.023, 6.25], [2.642, 7.697, 11.067], [5.71, 4.23, 5.476], [5.738, 3.947, 8.74], [7.042, 5.958, 14.375], [4.686, 2.378, 14.296], [7.241, 2.166, 10.54], [9.225, 4.752, 10.904], [1.685, 7.072, 7.577], [0.053, 6.23, 5.839], [9.991, 10.393, 5.966], [1.025, 9.971, 6.191], [6.341, 2.149, 11.862], [6.66, 10.376, 8.427], [6.28, 5.552, 6.263], [3.852, 8.416, 7.231], [5.303, 1.534, 5.175], [3.381, 3.003, 6.023], [5.571, 2.79, 7.602], [1.128, 8.597, 5.363], [9.58, 6.38, 17.716], [5.718, 0.02, 5.622], [2.946, 6.941, 5.272], [1.605, 5.245, 20.239], [10.079, 5.656, 19.472], [6.505, 9.177, 22.131], [3.037, 1.4, 16.104], [0.93, 10.348, 20.212], [6.502, 3.93, 22.133], [8.903, 1.079, 15.038], [8.255, 3.604, 23.944], [8.255, 8.855, 23.944], [4.753, 5.044, 22.426], [7.57, 5.464, 12.842], [4.468, 5.294, 20.284], [9.98, 9.045, 19.796], [10.004, 9.178, 22.128], [1.261, 1.162, 23.891], [8.253, 10.293, 22.418], [4.695, 7.701, 17.461], [3.072, 3.826, 19.522], [8.023, 7.58, 17.128], [10.007, 1.203, 21.937], [4.755, 1.162, 23.89], [3.001, 3.931, 22.133], [6.216, 6.354, 17.522], [6.33, 8.961, 17.46], [4.755, 10.292, 22.419], [4.43, 2.364, 19.702], [1.252, 3.602, 23.951], [10.34, 3.833, 18.803], [8.522, 8.901, 15.57], [6.504, 6.454, 21.942], [3.003, 7.708, 23.523], [6.453, 4.049, 18.995], [3.003, 2.455, 23.518], [6.442, 5.977, 19.628], [10.004, 2.457, 23.519], [10.23, 1.216, 17.854], [4.791, 8.701, 13.778], [1.249, 8.855, 23.945], [1.254, 5.042, 22.426], [10.224, 2.009, 19.683], [5.989, 7.167, 14.202], [3.006, 1.208, 21.931], [0.802, 9.525, 15.69], [2.848, 7.055, 19.884], [4.75, 3.602, 23.947], [6.498, 9.518, 19.408], [9.697, 10.41, 16.405], [10.007, 3.927, 22.132], [8.247, 1.165, 23.888], [3.079, 6.624, 18.033], [1.26, 6.414, 23.895], [1.253, 10.294, 22.418], [8.448, 2.504, 20.3], [3.008, 6.458, 21.939], [3.002, 9.182, 22.136], [10.003, 6.454, 21.941], [8.256, 6.414, 23.897], [8.302, 10.085, 20.35], [6.541, 2.316, 19.986], [6.502, 1.204, 21.932], [4.755, 8.852, 23.944], [6.505, 7.706, 23.523], [4.975, 7.732, 19.545], [3.952, 8.375, 15.654], [10.004, 7.71, 23.52], [0.825, 7.559, 19.747], [4.862, 10.24, 20.389], [6.502, 2.457, 23.516], [8.256, 5.044, 22.424], [4.754, 6.411, 23.901], [3.695, 8.29, 12.136], [8.3, 5.334, 20.343], [0.944, 3.316, 16.439], [3.243, 9.494, 18.284], [3.088, 0.622, 19.682], [2.1, 2.174, 13.764], [1.525, 4.778, 14.116], [8.128, 10.152, 13.801], [0.202, 7.082, 14.668], [3.508, 0.691, 11.235], [5.384, 3.162, 16.807], [6.636, 0.914, 18.642], [9.346, 9.098, 17.945], [5.787, 3.652, 13.102], [4.913, 5.138, 12.042], [1.762, 2.298, 19.773], [7.707, 7.688, 19.335], [8.25, 6.331, 15.364], [2.654, 9.878, 16.358], [3.064, 3.892, 17.635]]}, "structure_after_r2SCAN": {"cell_angstrom": [10.5, 10.5, 29.0], "elements": "O Si O Si O O O O O O Si O Si O O O O Si O Si O O O Si O O Si O O O O Si Si Si O O Si O Si O O O O O O O Si Si Si O Si O Si Si O Si O O O O Si O Si Si O O O O O O Si O O Hf O O O O O O O Hf O O Hf O O Hf Hf Hf Hf O O O O O Hf O O O O O Hf O Hf Hf Hf O Hf O Hf Hf O O O Hf O Hf Hf O O O O Hf O O O O O O Hf O O Hf O O Hf O O Hf Hf O O O Ba O In O O In Ba Ba Ba O O In O O O O In O", "tags": "100011000101101101011011100110011111000111001110001001111000010000000100112112122211122211122211212112212121122112112112212212222112221121122211111111111111111111", "positions_angstrom": [[0.656, 3.332, 9.982], [8.499, 0.38, 6.272], [6.005, 5.307, 7.864], [9.253, 5.872, 6.807], [8.821, 2.156, 10.872], [6.994, 3.521, 9.641], [2.183, 1.842, 8.053], [8.112, 10.235, 7.715], [0.698, 2.908, 6.132], [6.847, 8.759, 8.995], [9.8, 2.844, 6.979], [6.659, 4.4, 14.795], [0.974, 1.899, 9.2], [5.594, 0.103, 7.246], [2.818, 3.464, 11.716], [0.261, 3.021, 12.501], [1.512, 9.627, 7.721], [8.413, 6.03, 11.586], [10.091, 1.973, 8.316], [8.2, 7.783, 9.226], [4.39, 4.094, 9.659], [7.318, 10.379, 5.26], [6.602, 0.903, 9.655], [3.695, 4.69, 11.035], [6.487, 9.416, 13.135], [7.854, 5.862, 5.975], [1.434, 7.113, 5.958], [9.898, 9.706, 12.446], [2.963, 8.414, 9.654], [1.994, 0.681, 5.692], [9.397, 4.352, 7.346], [10.091, 8.488, 11.448], [1.769, 3.36, 13.014], [9.992, 3.291, 11.111], [9.449, 7.139, 12.177], [3.889, 10.373, 13.643], [5.011, 2.874, 6.057], [5.503, 6.865, 5.757], [4.252, 7.87, 5.765], [7.672, 6.657, 10.293], [1.173, 8.016, 11.439], [1.335, 0.798, 10.259], [9.069, 6.907, 8.07], [4.816, 9.271, 5.049], [9.397, 8.609, 9.985], [2.737, 5.974, 10.7], [3.608, 1.266, 14.432], [2.5, 8.381, 8.113], [2.096, 2.129, 6.448], [8.59, 2.023, 6.25], [2.672, 7.559, 11.03], [5.71, 4.23, 5.476], [5.738, 3.947, 8.74], [7.234, 5.877, 14.465], [4.788, 2.339, 14.245], [7.239, 2.174, 10.53], [9.232, 4.713, 11.179], [1.685, 7.072, 7.577], [0.053, 6.23, 5.839], [9.991, 10.393, 5.966], [1.025, 9.971, 6.191], [6.305, 2.172, 11.823], [6.66, 10.376, 8.427], [6.28, 5.552, 6.263], [3.852, 8.416, 7.231], [5.303, 1.534, 5.175], [3.381, 3.003, 6.023], [5.571, 2.79, 7.602], [1.128, 8.597, 5.363], [10.27, 6.333, 17.411], [5.718, 0.02, 5.622], [2.946, 6.941, 5.272], [2.246, 5.232, 19.938], [10.73, 5.637, 19.224], [7.121, 9.152, 21.866], [3.42, 1.055, 16.032], [1.444, 10.404, 19.958], [7.119, 3.905, 21.867], [8.841, 0.912, 15.005], [8.872, 3.579, 23.678], [8.871, 8.83, 23.679], [5.369, 5.02, 22.161], [7.395, 5.708, 12.793], [5.15, 5.234, 20.044], [10.559, 9.033, 19.564], [10.62, 9.153, 21.862], [1.878, 1.137, 23.626], [8.87, 10.268, 22.152], [5.392, 7.4, 16.98], [3.788, 3.837, 19.251], [8.644, 7.453, 16.924], [10.623, 1.179, 21.671], [5.372, 1.137, 23.625], [3.617, 3.906, 21.868], [6.952, 6.155, 17.29], [6.847, 8.82, 17.134], [5.371, 10.267, 22.153], [5.06, 2.307, 19.55], [1.868, 3.577, 23.686], [10.928, 3.807, 18.592], [9.096, 8.719, 15.348], [7.12, 6.429, 21.676], [3.62, 7.683, 23.257], [7.068, 3.897, 18.724], [3.619, 2.43, 23.253], [7.072, 5.822, 19.349], [10.62, 2.433, 23.254], [10.765, 1.205, 17.601], [4.928, 8.546, 13.726], [1.866, 8.83, 23.68], [1.87, 5.018, 22.16], [10.843, 1.974, 19.45], [6.058, 7.006, 14.763], [3.622, 1.183, 21.665], [1.186, 9.612, 15.423], [3.479, 7.172, 19.53], [5.366, 3.577, 23.681], [7.049, 9.37, 19.107], [10.062, 10.427, 16.202], [10.623, 3.902, 21.867], [8.863, 1.14, 23.623], [3.686, 6.55, 17.738], [1.876, 6.39, 23.629], [1.869, 10.269, 22.152], [9.064, 2.434, 20.06], [3.625, 6.433, 21.673], [3.618, 9.158, 21.871], [10.62, 6.429, 21.676], [8.872, 6.389, 23.631], [8.852, 10.004, 20.097], [7.173, 2.192, 19.745], [7.118, 1.18, 21.667], [5.371, 8.827, 23.679], [7.121, 7.681, 23.258], [5.604, 7.626, 19.128], [4.196, 8.463, 15.615], [10.62, 7.685, 23.255], [1.38, 7.543, 19.471], [5.469, 10.168, 20.113], [7.118, 2.432, 23.251], [8.872, 5.019, 22.158], [5.37, 6.386, 23.635], [3.715, 8.019, 12.158], [8.937, 5.282, 20.07], [1.678, 3.313, 16.399], [3.465, 9.266, 18.479], [3.68, 0.635, 19.523], [2.248, 1.972, 13.787], [1.745, 4.611, 13.992], [8.301, 9.887, 13.766], [0.583, 7.034, 14.447], [3.57, 0.621, 11.109], [6.131, 2.569, 16.584], [7.229, 0.789, 18.364], [9.891, 9.081, 17.711], [5.782, 3.685, 13.084], [4.794, 5.132, 12.096], [2.401, 2.32, 19.4], [8.31, 7.607, 19.061], [8.635, 6.211, 15.146], [2.81, 9.648, 16.608], [3.923, 3.785, 17.368]]}, "run_times": ["melt and quench of 2 cells with the learned potential PET-MAD, 64 runs (162 atoms): 2,210 to 11,181 s each on 4 vCPUs (AMD EPYC, Intel Xeon).", "r²SCAN relaxation, 127 runs (162 atoms): 112 to 1,257 s each on 16 vCPUs (AMD EPYC, Intel Xeon).", "HSE06 single point, 4 runs (162 atoms): 539 to 985 s each on 16 vCPUs (AMD EPYC, Intel Xeon)."]}